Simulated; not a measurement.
{"property": "capture of carriers at a defect's level", "host": "β-Si₃N₄", "formula": "Si3N4", "space_group": "P6_3/m", "defect": "Ge on a site of Si", "symbol": "Ge_Si", "level": "(-1/-2)", "series": ["Capture at the levels of Ge_Si in β-Si₃N₄", "Capture at the (-1/-2) level of Ge_Si in β-Si₃N₄, alone and with a neighbouring defect", "Capture at the (-1/-2) level of defects on a site of Si in β-Si₃N₄", "Capture at the (-1/-2) level of Ge on a cation's site, in several hosts"], "method": "Every value is calculated by DFT, and not measured, in our plane-wave PAW DFT code. Each is under its method's name: the screened hybrid HSE06; DD-r²SCAN, which is r²SCAN with a share of 1/ε∞ = 0.248 of unscreened exact exchange; the middle-range hybrid HISS; or plain r²SCAN, whose gap is too narrow. The cell has 168 sites, on r²SCAN's lattice, with one mean-value k-point and smooth cutoffs centred on 480 eV (HSE06 and HISS) and 510 eV (DD-r²SCAN and r²SCAN). Each charge's start came from a search of many sites, shapes and spins in r²SCAN and HSE06, on an earlier build. HSE06 relaxed those starts. To find two states that a downhill path joins, one charge's structure is then given the other charge and relaxed. Each method relaxed both states at those spins, and followed each along the line through the minima, with closed shells kept unpolarised. Lower electronic states were searched for at both minima's structures, and not at the other points. The points take a looser SCF tolerance than the default, which moved a test's energy by under 0.2 meV. Where the carrier leaves its orbital on the defect, the difference of the two curves is extended as a straight line. Levels have Kumagai and Oba's correction (Phys. Rev. B 89, 195205), and count from that method's own band edges. The ions beyond the cell are added, as a second vibration that a point charge displaces, to the relaxation energies, Huang–Rhys factors, light, barriers and cross-sections. Cross-sections follow Alkauskas, Yan and Van de Walle (Phys. Rev. B 90, 075202), on each method's anharmonic curves. All take HSE06's electron–phonon coupling with the bands within 26 meV of the edge, uncorrected for the cell's charge, and a point charge's Sommerfeld factor at HSE06's harmonic mean mass. That analysis is by our own code. There is no spin–orbit coupling, dispersion term, vibrational entropy or narrowing of the gap by vibrations.", "lab_check": {"result": "This kind missed most of the marks that were set before it was compared with measurements. Only its levels passed. The figures are HSE06's, mostly for Si, Ge and GaN, and no gate oxide or silicon nitride was checked.", "levels": "Passed in HSE06 and DD-r²SCAN, and missed in the other two. 55 of 57 were found, and missed by 0.13 eV on average (10% of the gap), and by up to 0.67. DD-r²SCAN's missed by 0.13, HISS's by 0.18 and r²SCAN's by 0.28. Differences within a host missed by 0.14 eV, which is 90% of their mean size, though those over 0.2 eV had the right sign in 93% of pairs. The only three in oxides (Ga₂O₃ and ZnO) were all about 0.4 eV too shallow (34 to 71% of their depth). HSE06's gaps of GaN and AlN are 8% too narrow, and the other hybrids' 5 to 16% too wide. Oxides' gaps may be further off.", "relaxation_energies": "Missed. 20 were too large by 0.17 eV on average (53% of the measured mean), as an offset and not a factor, and the other hybrids' were larger still. In GaN about 0.07 eV of that comes from how the measured ones are defined. Changes within a host were good to 28%, and those over 0.1 eV had the right sign in 96% of pairs. Ten phonon energies were 37% too low, largely as they leave out the ions beyond the cell.", "light": "Missed. All 16 energies were too low, by 0.45 eV on average (17%; DD-r²SCAN's missed by 12% and HISS's by 11%) and by up to 1.3 in ZnO, though changes over 0.2 eV within a host all had the right sign. Ten widths in GaN were within 11% on average, but their order was unreliable.", "cross_sections": "Missed badly. 30 of 44 got a value. The 16 that release under three times their relaxation energy were off by a median factor of 10, and by up to 10⁵. The other 14 were off by a median factor of about 6,000, and by up to 10¹⁰ or more, nearly all too low, as were all 7 at attractive centres.", "barriers": "Missed. The cross-sections' own had a value for only 11, which missed by 0.02 eV on average, or as much as their size. Of the 16 classical barriers on the curves, 8 were under 0.1 eV, and the rest were 0.12 to 2.3 eV. So a high barrier or a small cross-section here doesn't show that the real capture is slow."}, "known_error": "A random sample, of 69 levels of 25 defects, was repeated in HSE06 in a cell about twice as large, at one k-point. In gaps over 2 eV the levels moved by 0.3% of the gap on average, the relaxation energies by 1.5% of their mean and the barriers by 5% of theirs. In narrower gaps those were 1.3%, 7% and 27%, the last mostly in a few cases. Cross-sections typically moved under twofold, but at worst by over 10⁵ (in Ge). By the later, fuller set of those repeats, about one in nine distances between the minima, and one in seven Huang–Rhys factors, moved by 10% or more. Searching 26 crossings in all coordinates changed their barriers by about 20% of their mean, and lowered 5 by over 0.1 eV. In a small cell, VASP's HSE06 repeated 172 sums of the two relaxation energies to 0.3% of their mean in the wider gaps, and to 0.5% in the narrower. In one more it ended in another electronic state, and was 55% higher. A barrier that rests on an extended curve is rough. Searching 61 defects again, with three times the random moves, found a lower state at 7 of their 183 stable charges (4%).", "definitions": "Q is the mass-weighted distance along the straight line from the higher charge's minimum (x = 0) to the lower's (x = 1). A charge's relaxation energy is its energy at the other's structure above its own minimum. Its phonon energy is from the cell's curvature along Q about that minimum, and its Huang–Rhys factor counts the phonons in its relaxation. A barrier on the curves is the least classical energy at which the two states meet, with the carrier at its band's edge. Tunnelling or a crossing off the line can make a real activation energy far lower, and a repulsive centre's field adds to it. Marcus's is (released − λ)²/4λ, for the mean relaxation energy λ, where the two are within twofold. A capture is inverted if it releases more than the final charge's relaxation energy. Light's energies are vertical ones, between the level and that band's edge. They're given where they lie in the gap and both charges keep the carrier on the defect, and don't show that it glows. A width is at half height, for a Gaussian. It takes one vibration along the line for all those in the cell, and so is narrower than they would give wherever soft and stiff ones both take part. A cross-section is for direct capture by many phonons alone, into one final structure, and is the coefficient over √(3kT/m), with the density-of-states mass. It leaves out capture through excited or hydrogen-like states, other vibrations, Auger capture and light, so a real one can be far larger. The carrier is taken to be in its band, though many oxides trap holes by themselves. A host's atom between the sites, with an empty site beside it, has sometimes just swung aside by about 1 Å, with its bonds whole. A small v is a vacancy.", "notes_with_values_in_HSE06_unless_they_name_another_method": ["Some of these results are doubtful; see the notes after them."], "band_gap_eV": {"HSE06": 5.77, "DD-r²SCAN": 6.95, "HISS": 6.62, "r²SCAN": 4.99}, "level_above_valence_band_eV": {"HSE06": 3.83, "DD-r²SCAN": 4.44, "HISS": 4.45, "r²SCAN": 3.1}, "distance_between_the_minima_u½Å": {"HSE06": 13.92, "DD-r²SCAN": 13.77, "HISS": 13.7, "r²SCAN": 13.95}, "longest_move_of_an_atom_Å": {"HSE06": 1.58, "DD-r²SCAN": 1.56, "HISS": 1.55, "r²SCAN": 1.58}, "part_of_each_relaxation_energy_from_ions_beyond_the_cell_eV": 0.21, "states": [{"charge": -1, "net_spin_μB": 1, "structure_in_HSE06": "One Ge lies on a 4-fold site of Si, with 4 N at 1.88 to 1.93 Å.", "relaxation_energy_eV": {"HSE06": 1.79, "DD-r²SCAN": 1.79, "HISS": 1.9, "r²SCAN": 1.62}, "phonon_energy_meV": {"HSE06": 37, "DD-r²SCAN": 37, "HISS": 38, "r²SCAN": 36}, "Huang_Rhys_factor": {"HSE06": 45.0, "DD-r²SCAN": 44.0, "HISS": 46.0, "r²SCAN": 41.0}}, {"charge": -2, "net_spin_μB": 0, "structure_in_HSE06": "One Ge lies between the sites, with 3 N at 1.94 to 2.00 Å. A 4-fold site of Si is empty, 1.62 Å from the Ge.", "relaxation_energy_eV": {"HSE06": 2.68, "DD-r²SCAN": 2.89, "HISS": 2.89, "r²SCAN": 2.71}, "phonon_energy_meV": {"HSE06": 27, "DD-r²SCAN": 27, "HISS": 27, "r²SCAN": 26}, "Huang_Rhys_factor": {"HSE06": 95.0, "DD-r²SCAN": 100.0, "HISS": 100.0, "r²SCAN": 96.0}}], "electron_capture": {"reaction": "Ge_Si(-1) + e⁻ → Ge_Si(-2)", "centre": "repulsive", "energy_released_eV": {"HSE06": 1.94, "DD-r²SCAN": 2.52, "HISS": 2.18, "r²SCAN": 1.89}, "Marcus's_barrier_eV": {"HSE06": 0.01, "DD-r²SCAN": 0.0, "HISS": 0.0, "r²SCAN": 0.01}, "absorbed_light_that_frees_the_carrier_eV": {"HSE06": 3.73, "DD-r²SCAN": 4.31, "HISS": 4.08, "r²SCAN": 3.51}, "direct_multiphonon_cross_section_at_300_K_cm²": {"HSE06": "under 1e-24", "DD-r²SCAN": 3.1e-19, "HISS": "under 1e-24", "r²SCAN": "under 1e-24"}, "in_HSE06": {"coupling_eV_per_u½Å": 0.015, "coupling_taken_at": "Ge_Si(-2)", "Sommerfeld_factor_at_300_K": 0.0019}}, "hole_capture": {"reaction": "Ge_Si(-2) + h⁺ → Ge_Si(-1)", "centre": "attractive", "energy_released_eV": {"HSE06": 3.83, "DD-r²SCAN": 4.44, "HISS": 4.45, "r²SCAN": 3.1}, "barrier_rests_on_an_extended_curve_in": "r²SCAN", "barrier_on_the_curves_eV": {"HSE06": "not found, as the level stops moving", "DD-r²SCAN": "not found, as too few points count", "HISS": "not found, as too few points count", "r²SCAN": "0.9 to 1.4, by where the extension begins"}, "Marcus's_barrier_eV": {"HSE06": 0.28, "DD-r²SCAN": 0.47, "HISS": 0.44, "r²SCAN": 0.1}, "emitted_light_eV": {"HSE06": 2.03, "DD-r²SCAN": 2.64, "HISS": 2.55, "r²SCAN": 1.47}, "its_width_at_0_K_eV": {"HSE06": 0.48, "DD-r²SCAN": 0.49, "HISS": 0.5, "r²SCAN": 0.46}, "no_cross_section": "The curves give none."}, "agreement_between_methods": {"the_level_lies": {"in the gap's upper half": "HSE06, DD-r²SCAN, HISS and r²SCAN"}, "the_electron's_capture_is": {"not inverted": "HSE06, DD-r²SCAN, HISS and r²SCAN"}, "the_hole's_capture_is": {"inverted": "HSE06, DD-r²SCAN, HISS and r²SCAN"}, "range_of_λ_among_the_hybrids_as_percent_of_its_mean": 7}, "atoms_in_HSE06": {"orbital_that_takes_the_carrier": "By Löwdin's projections at x = 0.5 and one k-point, which can make like atoms differ, it has 55% on Ge1 (mostly p), 6% on N3 (mostly p), 6% on N4 (mostly p) and 6% on N2 (mostly p), and 4% on the half of the atoms that is furthest from the defect.", "bonds_and_near_distances_that_change_most_Å_from_-1_to_-2": ["N1–Ge1 1.880 → 3.446", "Si3–N1 1.702 → 1.616", "Si1–N1 1.698 → 1.616", "N3–Ge1 1.925 → 2.000", "N4–Ge1 1.926 → 2.000", "Si2–N6 1.731 → 1.778"], "columns": "atom | place at x = 0, in Å from the defect's middle | move to x = 1, in Å | moments at x = 0 and 1, in μB | Bader charges likewise", "nearest_atoms": ["Ge1 | 0.00 0.00 0.00 | 1.19 1.04 0.00 | 0.32 0.00 | 1.77 1.16", "N1 | -1.80 -0.56 0.00 | -0.07 -0.01 0.00 | 0.03 0.00 | -2.19 -2.30", "N2 | -0.32 1.89 0.00 | -0.16 0.12 0.00 | 0.00 0.00 | -2.21 -2.22", "N3 | 0.81 -0.20 -1.73 | 0.02 -0.04 0.23 | 0.15 0.00 | -2.21 -2.21", "N4 | 0.81 -0.20 1.73 | 0.02 -0.04 -0.23 | 0.15 0.00 | -2.21 -2.21", "Si1 | -1.97 -2.25 0.00 | 0.01 0.07 0.01 | 0.01 0.00 | 3.19 3.18", "Si2 | -0.14 0.20 -3.02 | 0.00 -0.04 0.20 | 0.04 0.00 | 3.19 3.18", "N5 | 3.08 -0.49 0.00 | 0.07 -0.18 0.00 | 0.01 0.00 | -2.41 -2.39", "Si3 | -3.11 0.52 0.00 | 0.01 -0.04 0.00 | 0.01 0.00 | 3.19 3.18", "N6 | 0.70 -0.26 -4.46 | -0.02 -0.02 0.12 | 0.01 0.00 | -2.41 -2.39"]}, "curves_in_HSE06": {"columns": "x | Q in u½Å | the cell's energy in eV above its own minimum, of Ge_Si(-1) | of Ge_Si(-2). Brackets mark a point that the curve leaves out, as one charge's electrons are changing their state there or before it, and a dash one that wasn't obtained.", "points": ["-0.24 | -3.38 | 2.651 | 4.886", "-0.19 | -2.63 | 1.442 | 3.746", "-0.13 | -1.84 | 0.631 | 2.997", "-0.08 | -1.12 | 0.213 | 2.626", "0.00 | 0.00 | 0.000 | 2.472", "0.10 | 1.39 | 0.238 | 2.759", "0.20 | 2.78 | 0.772 | 3.302", "0.30 | 4.18 | 1.257 | 3.745", "0.40 | 5.57 | 1.370 | 3.706", "0.50 | 6.96 | 1.247 | 3.148", "0.60 | 8.35 | 1.053 | 2.312", "0.70 | 9.74 | 0.903 | 1.428", "0.80 | 11.14 | 0.900 | 0.673", "0.90 | 12.53 | 1.120 | 0.173", "1.00 | 13.92 | 1.588 | 0.000", "1.09 | 15.18 | 2.198 | 0.140", "1.19 | 16.54 | (2.962) | 0.587", "1.29 | 18.01 | – | 1.376", "1.41 | 19.68 | – | 2.563"]}, "host_crystal": {"primitive_cell_Å": ["0.0000 0.0000 -2.9061", "3.8027 -6.5865 0.0000", "-7.6055 0.0000 0.0000"], "supercell_matrix": [[0, 2, 1], [0, 1, -1], [-4, -1, 0]], "nearest_image_Å": 13.2, "means_over_directions_in_r²SCAN": {"optical_permittivity": 4.02, "static_permittivity": 7.75, "mean_longitudinal_optical_phonon_meV": 130}, "masses_of_one_band_and_valley_in_HSE06": {"electron": {"density_of_states": 0.71, "harmonic_mean": 0.47}, "hole": {"density_of_states": 1.0, "harmonic_mean": 0.96}}}, "notes_on_the_results": {"notes_with_values_in_HSE06_unless_they_name_another_method": ["Ge_Si(-1) is never the lowest charge (a negative U), by at least 0.91 eV: 0 and -2 are equal at 4.74 eV from the valence band's edge.", "In Ge_Si(-2), Ge has left its site.", "In HSE06 the level stops moving along the line before it reaches the valence band. An excited state, which an extended curve may follow, or other motions could still take it there, so this doesn't show that holes are captured slowly.", "In HSE06, DD-r²SCAN, HISS and r²SCAN a curve has a hump between the minima, so the straight line is a poor path, and its barriers, phonon energies and cross-sections may be far off."]}, "run_times": ["HSE06 relaxation and search for lower electronic states in our DFT code, 3 runs (168 atoms): 16 to 30 s each on one H100.", "HSE06 in our DFT code: both charges' relaxations, the points of both curves, and the searches for lower electronic states (168 atoms): 168 s on one H100.", "HSE06 relaxation of the perfect supercell, and band edges in the primitive cell, in our DFT code (168 atoms): 27 s on one H200.", "HSE06 electron–phonon couplings with the band edges in our DFT code (168 atoms): 48 s on one H100.", "DD-r²SCAN in our DFT code: both charges' relaxations, the points of both curves, and the searches for lower electronic states (168 atoms): 208 s on one H100.", "DD-r²SCAN relaxation of the perfect supercell, and band edges in the primitive cell, in our DFT code (168 atoms): 17 s on one H200.", "HISS in our DFT code: both charges' relaxations, the points of both curves, and the searches for lower electronic states (168 atoms): 220 s on one H100.", "HISS relaxation of the perfect supercell, and band edges in the primitive cell, in our DFT code (168 atoms): 37 s on one H200.", "r²SCAN in our DFT code: both charges' relaxations, the points of both curves, and the searches for lower electronic states (168 atoms): 933 s on 32 vCPUs (AMD EPYC 9755).", "r²SCAN relaxation of the perfect supercell, and band edges in the primitive cell, in our DFT code (168 atoms): 12 s on 32 vCPUs (AMD EPYC)."]}